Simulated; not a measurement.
{"formula": "Sc3ZrO", "space_group": "P4/mmm", "property": "magnetic moments under pressure", "method": {"name": "r²SCAN, from cells of slightly less and more volume with the shape and atoms relaxed, at 0 K", "program": "dft", "known_error": "In our tests of r²SCAN on three strongly magnetic metals, the net moment's fall with pressure was within 12% of the measured one in two of them, but three times too small in YFe₂, and in 29 crystals whose d ln m/d ln V was 1 or more, another meta-GGA found no magnetic order in half, and typically differed by a factor of two in the rest."}, "notes": ["The remaining notes are on the crystal's structure and ground state.", "r²SCAN can give a metal moments that are too large, or that the real one lacks, and can choose the wrong order."], "caution": "The crystal's structure or ground state is in some doubt; see the notes after the results.", "structure": {"cell": {"a": 4.634, "c": 4.398}, "sites": [["Sc", "1a", 0, 0, 0], ["Sc", "2e", 0, 0.5, 0.5], ["Zr", "1c", 0.5, 0.5, 0], ["O", "1b", 0, 0, 0.5]], "relaxed_in": "r²SCAN", "starting_structure": "a calculated one from the Alexandria database"}, "values": {"log_moment_slope_with_log_volume": 1.57, "hydrostatic_bulk_modulus_GPa": 83.4}, "ground_state": {"method": "r²SCAN", "program": "dft", "energy_above_hull_meV_per_atom": 110, "magnetic_order": "antiferromagnetic"}, "notes_on_the_results": {"notes": ["With 2% less and more volume (steps of 0.02 in ln V), and the shape and atoms relaxed, in the same magnetic order, the pressure changes by +1.73 and −1.60 GPa, which is a bulk modulus of 83.4 GPa. Each 1% of volume changes a by 0.48% and c by 0.05%.", "The integral of the spin density's size, which is 0.55 μB per atom, changes by −3.44% when squeezed and by +2.86% when stretched, so d ln m/d ln V is 1.57.", "The remaining notes are on the crystal's structure and ground state.", "The crystal's relaxation began in space group Pm-3m with 5 atoms in the primitive cell, and didn't keep that symmetry.", "Another structure of this formula, one from Alexandria in space group Cm, lies 74 meV per atom below the crystal.", "Against the structure on which the magnetic orders were first compared, the lowest one's relaxation strains the crystal by up to 3.4%."]}, "run_times": {"this_property": ["r²SCAN relaxation in a fixed cell, 5 runs (10 atoms, 486 k-points, spin-polarised, 1 step): 11 to 26 s each on 16 vCPUs, summing to 74 s."]}}